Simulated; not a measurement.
{"formula": "LiGaS2", "space_group": "Pna2_1", "property": "the gap and the moments in HISS, a hybrid with two range separations", "method": {"name": "a middle-range hybrid, starting from the crystal as relaxed in r²SCAN", "program": "dft", "run_in": "HISS", "in_general": "HISS has exact exchange only at middle range (Lucero et al., 2012). Spin–orbit coupling and zero-point motion are left out. Allowing for those, in our tests it usually beat HSE06 in main-group semiconductors above 1.5 eV (tetrahedral ones mostly within 0.3), copper and silver halides, and wide-gap ionic crystals, though there it stays too narrow. Narrower gaps were too wide, and transition-metal oxides' by up to 3 eV. The DFT code gives the levels and the moments, and our own scripts find the band edges among them.", "caveats": ["The authors of HISS fitted its three parameters partly to the band gaps of a small set of solids, and this crystal may have been among them."]}, "notes": ["The DFT code calculated the crystal as relaxed in r²SCAN, with no atom moved, in HISS, which has exact exchange only at middle range, on PBE: at most 36%, where two electrons are 0.8 Å apart, and none where they meet or are far apart."], "structure": {"cell": {"a": 6.532, "b": 7.87, "c": 6.244}, "sites": [["Li", "4a", 0.0854, 0.1224, 0], ["Ga", "4a", 0.0734, 0.626, 0.0037], ["S", "4a", 0.0663, 0.6163, 0.3699], ["S", "4a", 0.0944, 0.1363, 0.3892]], "relaxed_in": "r²SCAN", "starting_structure": "a measured one from the Crystallography Open Database"}, "values": {"band_gap_by_HISS_in_eV": 4.8, "excess_of_the_least_direct_gap_over_the_band_gap_by_HISS_in_eV": 0}, "notes_on_the_results": {"notes": ["Band gap (HISS): 4.80 eV, direct, at Γ. r²SCAN's own gap is 3.66 eV, and direct."]}, "run_times": {"this_calculation": ["HISS single point with band energies (16 atoms, 3×3×3 k-mesh, bands at 7 k-points): 94 s on 16 vCPUs (AMD EPYC)."]}}